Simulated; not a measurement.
{"property": "hyperfine couplings of a paramagnetic defect, as ESR and ENDOR would see them", "host": "bulk hexagonal BN", "formula": "BN", "defect": "Be on a site of B next to Si on a site of B", "symbol": "Be_B–Si_B", "charge": 1, "spin_S": "1/2", "method": "Every coupling is calculated by DFT, and not measured, in the plane-wave PAW program VASP 6.6.1 (a patched build), with the tensors as in Szász, Hornos, Marsman and Gali (Phys. Rev. B 88, 075202). Each is under its method's name: the screened hybrid HSE06; DD-PBE0, an unscreened hybrid with a share of 1/ε∞ = 0.262 of exact exchange (with ε∞ from r²SCAN in our DFT code); the meta-GGA r²SCAN; or the GGA PBEsol. With less exact exchange a trapped carrier tends to spread further. The cell has 168 sites, on the measured lattice (Wyckoff, Crystal Structures, volume 1, 1963), with the Γ point alone, a cutoff of 400 eV and the PAW files B, Be_sv, N and Si_GW. The starting structure and the spin came from an earlier search over sites, shapes and spins, in r²SCAN and HSE06 in our DFT code. HSE06 relaxed it at that spin, aiming at forces under 0.05 eV/Å. Each method was then made self-consistent at that one structure and spin, from HSE06's orbitals. The contact term includes VASP's perturbative term for the core's polarisation at B and N, which VASP finds with a GGA's potential in every method. It leaves out the frozen core's polarisation at Si. The calculation is scalar-relativistic, with no spin–orbit coupling, and so has no g shift and no orbital term. It has no vibrations either. Nuclear spins, moments and abundances are from EasySpin's table, after Stone (IAEA INDC(NDS)-0658 and 0650).", "lab_check": "For nuclei other than transition-metal guests' own, the method passed its check against 73 measured couplings of 45 centres: HSE06's median error in a coupling's size was 7%, with 65 within 30%. DD-PBE0's was 7%, r²SCAN's 10% and PBEsol's 19%. HSE06's median error in 16 measured quadrupole couplings' sizes was 8%, and 58 of 71 centres had the point group of their source's model. Signs weren't checked, and many of the measured values were read from abstracts or from others' tables. Another 8 measured centres have no finished calculation.", "known_error": "In tests in HSE06 on a few centres, the largest coupling of the atom with the most spin changed by up to 7% in a cell twice as large (5 centres, in SiC, AlN, Si₃N₄ and HfO₂), by up to 3% with a higher cutoff and finer grids (9 centres), and by under 1% when relaxed further (10). In the first two of those tests, weaker couplings changed by up to 11% and 6%. All of those were at the Γ point. For five more centres in smaller cells of InGaZnO₄, In₂O₃ and ZnO, three of them at a mean-value point, the higher cutoff and finer grids changed none by over 4%. In narrower gaps the spin reaches further, and the errors are larger: for Se⁺ in Si, in PBEsol, 512 sites on a mesh changed the nearest Si's coupling by about 20%, and a weaker one by over a factor of two. Each PAW file was tested on a few small radicals or free ions, against all-electron X2C in PySCF in the same functional, with the coupling's operator by our own code. Each isotope below has VASP's error in a for the worst test with s-like spin, and for the worst with pure p or d spin, whose a comes from polarisation alone, where there was such a test. Those errors are percentages of the all-electron HSE06 value, and a positive one lies on the side away from zero. With p or d spin, much of r²SCAN's and PBEsol's difference from HSE06 in a is this error in the core's treatment, so b and the atoms' spins compare the functionals more fairly. The field gradients weren't tested in that way. Quadrupole couplings of B, Zn, Ga, Ge and In may be somewhat off. Searching 61 defects again, with three times the random moves, found a lower state at 7 of their 183 stable charges (4%).", "definitions": "Couplings are for H = S·A·I, with the state's whole spin S, and include the sign of the isotope's magnetic moment. The isotropic part a is the contact term. The axial part b is half of the dipolar principal value of largest size, so an axial tensor has a + 2b along its axis and a − b across it. At g = 2, 28.0 MHz splits a line by 1 mT. Vzz is the electric field gradient's principal value of largest size, and η is |Vxx − Vyy|/|Vzz|. In the methods other than HSE06, b and Vzz are from the principal values whose axes lie nearest to HSE06's. An atom's spin is the net spin, in electrons, of all the space that is nearer to it than to any other atom, so a vacancy's is shared among its neighbours. The parts by angular momentum are those within its PAW sphere, which misses much of a diffuse orbital and can take in some of a neighbour's. Places are in Å from the defect's middle. They and the axes are in the Cartesian frame of the primitive cell below. A small v is a vacancy.", "notes": ["The quadrupole coupling of Be may be somewhat too large, through its PAW file.", "In r²SCAN the a of Be is a little rough. "], "structure_in_HSE06": {"in_words": "One Si lies 0.88 Å from a 3-fold site of B, with 4 N at 1.63 to 1.99 Å. One Be lies on a 3-fold site of B, with 3 N at 1.55 to 1.58 Å. Those two atoms are 2.63 Å apart.", "atoms_as_element_x_y_z_spin": ["Si 0.64 -1.09 0.38 0.00", "Be -0.64 1.09 -0.38 0.00", "N 0.74 0.50 0.01 0.02", "N -1.97 0.29 -0.38 0.02", "N -0.62 2.65 -0.59 0.56", "N 2.01 -1.88 -0.14 0.00", "N -0.75 -1.88 -0.13 0.01", "N 0.62 -1.12 2.37 0.00"]}, "spin_on_all_atoms_by_element": {"HSE06": {"B": -0.06, "Be": 0.0, "N": 1.06, "Si": 0.0}, "DD-PBE0": {"B": -0.06, "Be": 0.0, "N": 1.06, "Si": 0.0}, "r²SCAN": {"B": -0.07, "Be": 0.0, "N": 1.08, "Si": 0.0}, "PBEsol": {"B": -0.01, "Be": 0.0, "N": 1.01, "Si": 0.0}}, "isotopes": {"⁹Be": {"I": "3/2", "γ/2π_MHz/T": -5.983, "Q_barn": 0.0529, "natural_abundance_percent": 100.0, "tests_on_radicals": {"with s-like spin": {"all_electron_a_in_HSE06_MHz": -180, "VASP's_error_percent": {"HSE06": 0, "r²SCAN": -8, "PBEsol": 1}}, "VASP's_error_in_b_in_HSE06_percent": -4}}, "²⁹Si": {"I": "1/2", "γ/2π_MHz/T": -8.465, "natural_abundance_percent": 4.6832, "tests_on_radicals": {"with s-like spin": {"all_electron_a_in_HSE06_MHz": -416, "VASP's_error_percent": {"HSE06": 1, "r²SCAN": -5, "PBEsol": 2}}, "with pure p spin": {"all_electron_a_in_HSE06_MHz": -145, "VASP's_error_percent": {"HSE06": 3, "r²SCAN": -15, "PBEsol": 8}}, "VASP's_error_in_b_in_HSE06_percent": -1}}, "¹⁴N": {"I": "1", "γ/2π_MHz/T": 3.078, "Q_barn": 0.02044, "natural_abundance_percent": 99.632, "tests_on_radicals": {"with s-like spin": {"all_electron_a_in_HSE06_MHz": 127, "VASP's_error_percent": {"HSE06": 2, "r²SCAN": 13, "PBEsol": 5}}, "with pure p spin": {"all_electron_a_in_HSE06_MHz": 26.2, "VASP's_error_percent": {"HSE06": 6, "r²SCAN": 67, "PBEsol": 22}}, "VASP's_error_in_b_in_HSE06_percent": 3}}, "¹¹B": {"I": "3/2", "γ/2π_MHz/T": 13.663, "Q_barn": 0.04059, "natural_abundance_percent": 80.1, "tests_on_radicals": {"with s-like spin": {"all_electron_a_in_HSE06_MHz": 375, "VASP's_error_percent": {"HSE06": 1, "r²SCAN": 2, "PBEsol": 4}}, "with pure p spin": {"all_electron_a_in_HSE06_MHz": -22.0, "VASP's_error_percent": {"HSE06": 99, "r²SCAN": -81, "PBEsol": 5}}, "VASP's_error_in_b_in_HSE06_percent": 2}}}, "about_the_shells": "No symmetry was imposed on the runs. The approximate point group has those of the crystal's operations that keep the nearby atoms within 0.07 Å (0.2 Å in a flexible network, if its bonds match), and the main spins and their couplings within 15%, in HSE06 or on a mesh if one was run. Spins and tensors are averaged over it, since the supercell and its k-point often have less symmetry than the defect. Where they split like nuclei by more than that, the group found is too low. A shell is the nuclei of one element that lie about as far from the defect's middle and whose principal values match within about 5% of the largest, by symmetry or by chance. Its values are their mean, and its place, neighbours and axis are those of one of them. Only the defect's own atoms, those with the most spin and the most strongly coupled are given, and none that lies nearly as close to the defect's image in the next cell. The values are for one frozen structure, whose spin can be gathered on fewer atoms than ESR finds. A real centre that hops or tunnels between like distortions shows their average, and one on another of the host's sites may differ.", "approximate_point_group": "C1", "shells": [{"nucleus": "⁹Be", "count": 1, "role": "the defect's own", "place_Å": "-0.64 1.09 -0.38", "from_the_nearest_atom_with_the_most_spin_Å": 1.58, "neighbours": "3 N at 1.55 to 1.58 Å", "spin_on_each_atom": {"HSE06": 0.0, "DD-PBE0": 0.001, "r²SCAN": -0.004, "PBEsol": 0.0}, "spin_in_its_sphere_in_HSE06": {"s": -0.003, "p": -0.006}, "isotropic_a_MHz": {"HSE06": 3.83, "DD-PBE0": 3.9, "r²SCAN": 3.4, "PBEsol": 2.17}, "axial_b_MHz": {"HSE06": -1.02, "DD-PBE0": -1.05, "r²SCAN": -0.79, "PBEsol": -0.58}, "principal_values_in_HSE06_MHz": [4.94, 4.76, 1.79], "axis_of_b_in_HSE06": "0.01 1.00 -0.06", "quadrupole_coupling_eQVzz/h_MHz": {"HSE06": 2.38, "DD-PBE0": 2.38, "r²SCAN": 2.28, "PBEsol": 2.33}, "η_in_HSE06": 0.35}, {"nucleus": "²⁹Si", "count": 1, "role": "the defect's own", "place_Å": "0.64 -1.09 0.38", "from_the_nearest_atom_with_the_most_spin_Å": 4.06, "neighbours": "4 N at 1.63 to 1.99 Å", "spin_on_each_atom": {"HSE06": 0.0, "DD-PBE0": 0.0, "r²SCAN": 0.0, "PBEsol": 0.001}, "spin_in_its_sphere_in_HSE06": {"d": 0.001}, "isotropic_a_MHz": {"HSE06": 1.81, "DD-PBE0": 1.72, "r²SCAN": 2.71, "PBEsol": 2.46}, "axial_b_MHz": {"HSE06": -0.2, "DD-PBE0": -0.21, "r²SCAN": -0.17, "PBEsol": -0.13}, "principal_values_in_HSE06_MHz": [2.13, 1.9, 1.41], "axis_of_b_in_HSE06": "-0.16 0.96 -0.23"}, {"nucleus": "¹⁴N", "count": 1, "role": "the one with the most spin in HSE06", "place_Å": "-0.62 2.65 -0.59", "neighbours": "2 B at 1.45 to 1.46 Å and 1 Be at 1.58 Å", "spin_on_each_atom": {"HSE06": 0.557, "DD-PBE0": 0.578, "r²SCAN": 0.426, "PBEsol": 0.308}, "spin_in_its_sphere_in_HSE06": {"s": 0.013, "p": 0.371}, "isotropic_a_MHz": {"HSE06": 17.7, "DD-PBE0": 17.8, "r²SCAN": 25.4, "PBEsol": 6.67}, "core's_part_of_a_in_HSE06_MHz": -26.8, "axial_b_MHz": {"HSE06": 27.4, "DD-PBE0": 28.4, "r²SCAN": 21.3, "PBEsol": 14.9}, "principal_values_in_HSE06_MHz": [72.5, -9.77, -9.71], "axis_of_b_in_HSE06": "0.01 0.04 1.00", "quadrupole_coupling_eQVzz/h_MHz": {"HSE06": 5.1, "DD-PBE0": 5.25, "r²SCAN": 4.19, "PBEsol": 3.42}, "η_in_HSE06": 0.66}, {"nucleus": "¹¹B", "count": 1, "place_Å": "-1.91 3.31 -0.57", "from_the_nearest_atom_with_the_most_spin_Å": 1.45, "neighbours": "3 N at 1.43 to 1.45 Å", "spin_on_each_atom": {"HSE06": -0.018, "DD-PBE0": -0.018, "r²SCAN": -0.015, "PBEsol": -0.003}, "spin_in_its_sphere_in_HSE06": {"s": -0.005, "p": -0.022}, "isotropic_a_MHz": {"HSE06": -19.6, "DD-PBE0": -20.3, "r²SCAN": -17.6, "PBEsol": -9.6}, "core's_part_of_a_in_HSE06_MHz": 3.7, "axial_b_MHz": {"HSE06": 3.15, "DD-PBE0": 3.26, "r²SCAN": 2.35, "PBEsol": 1.61}, "principal_values_in_HSE06_MHz": [-24.8, -20.8, -13.3], "axis_of_b_in_HSE06": "0.90 -0.43 -0.01", "quadrupole_coupling_eQVzz/h_MHz": {"HSE06": 3.67, "DD-PBE0": 3.69, "r²SCAN": 3.75, "PBEsol": 3.48}, "η_in_HSE06": 0.16}, {"nucleus": "¹¹B", "count": 1, "place_Å": "0.68 3.32 -0.57", "from_the_nearest_atom_with_the_most_spin_Å": 1.46, "neighbours": "3 N at 1.42 to 1.46 Å", "spin_on_each_atom": {"HSE06": -0.014, "DD-PBE0": -0.014, "r²SCAN": -0.013, "PBEsol": -0.002}, "spin_in_its_sphere_in_HSE06": {"s": -0.004, "p": -0.019}, "isotropic_a_MHz": {"HSE06": -19.1, "DD-PBE0": -19.7, "r²SCAN": -17.1, "PBEsol": -9.33}, "core's_part_of_a_in_HSE06_MHz": 3.24, "axial_b_MHz": {"HSE06": 3.05, "DD-PBE0": 3.15, "r²SCAN": 2.3, "PBEsol": 1.59}, "principal_values_in_HSE06_MHz": [-23.8, -20.6, -13.0], "axis_of_b_in_HSE06": "0.90 0.44 -0.03", "quadrupole_coupling_eQVzz/h_MHz": {"HSE06": 3.7, "DD-PBE0": 3.72, "r²SCAN": 3.76, "PBEsol": 3.49}, "η_in_HSE06": 0.16}, {"nucleus": "¹⁴N", "count": 1, "place_Å": "-3.13 2.53 -0.53", "from_the_nearest_atom_with_the_most_spin_Å": 2.51, "neighbours": "3 B at 1.44 to 1.48 Å", "spin_on_each_atom": {"HSE06": 0.059, "DD-PBE0": 0.06, "r²SCAN": 0.044, "PBEsol": 0.033}, "spin_in_its_sphere_in_HSE06": {"s": 0.002, "p": 0.042}, "isotropic_a_MHz": {"HSE06": 2.24, "DD-PBE0": 2.3, "r²SCAN": 2.33, "PBEsol": 0.54}, "core's_part_of_a_in_HSE06_MHz": -3.17, "axial_b_MHz": {"HSE06": 3.07, "DD-PBE0": 3.13, "r²SCAN": 2.24, "PBEsol": 1.6}, "principal_values_in_HSE06_MHz": [8.39, -1.07, -0.6], "axis_of_b_in_HSE06": "0.02 0.04 1.00", "quadrupole_coupling_eQVzz/h_MHz": {"HSE06": -0.3, "DD-PBE0": -0.3, "r²SCAN": -0.28, "PBEsol": -0.32}, "η_in_HSE06": 0.65}, {"nucleus": "¹⁴N", "count": 1, "place_Å": "0.65 4.74 -0.56", "from_the_nearest_atom_with_the_most_spin_Å": 2.45, "neighbours": "3 B at 1.42 to 1.45 Å", "spin_on_each_atom": {"HSE06": 0.051, "DD-PBE0": 0.051, "r²SCAN": 0.045, "PBEsol": 0.035}, "spin_in_its_sphere_in_HSE06": {"s": 0.001, "p": 0.037}, "isotropic_a_MHz": {"HSE06": 1.9, "DD-PBE0": 1.9, "r²SCAN": 2.5, "PBEsol": 0.58}, "core's_part_of_a_in_HSE06_MHz": -2.77, "axial_b_MHz": {"HSE06": 2.66, "DD-PBE0": 2.66, "r²SCAN": 2.34, "PBEsol": 1.78}, "principal_values_in_HSE06_MHz": [7.21, -1.01, -0.51], "axis_of_b_in_HSE06": "-0.04 -0.01 1.00", "quadrupole_coupling_eQVzz/h_MHz": {"HSE06": -0.52, "DD-PBE0": -0.51, "r²SCAN": -0.57, "PBEsol": -0.63}, "η_in_HSE06": 0.77}, {"nucleus": "¹⁴N", "count": 1, "place_Å": "-1.89 4.73 -0.55", "from_the_nearest_atom_with_the_most_spin_Å": 2.44, "neighbours": "3 B at 1.43 to 1.46 Å", "spin_on_each_atom": {"HSE06": 0.05, "DD-PBE0": 0.05, "r²SCAN": 0.05, "PBEsol": 0.045}, "spin_in_its_sphere_in_HSE06": {"s": 0.001, "p": 0.036}, "isotropic_a_MHz": {"HSE06": 1.88, "DD-PBE0": 1.88, "r²SCAN": 2.75, "PBEsol": 0.81}, "core's_part_of_a_in_HSE06_MHz": -2.72, "axial_b_MHz": {"HSE06": 2.59, "DD-PBE0": 2.58, "r²SCAN": 2.56, "PBEsol": 2.26}, "principal_values_in_HSE06_MHz": [7.06, -0.96, -0.46], "axis_of_b_in_HSE06": "0.02 -0.03 1.00", "quadrupole_coupling_eQVzz/h_MHz": {"HSE06": -0.51, "DD-PBE0": -0.5, "r²SCAN": -0.58, "PBEsol": -0.66}, "η_in_HSE06": 0.58}], "agreement_between_methods": {"about": "Each is against HSE06. The overlap is 1 − Σ|s − s′|/Σ(|s| + |s′|) over all atoms, and is 1 where their spins are the same. The counts and the mean are over the shells above that have a principal value of 5 MHz or more in HSE06, and the mean is of the changes' sizes, in the principal value whose axis lies nearest to that of HSE06's largest. DD-PBE0 has nearly HSE06's share of exact exchange in this host, so their agreement is little test.", "DD-PBE0": {"overlap_of_the_atoms'_spins": 0.98, "shells_with_the_same_sign_of_a": "6 of 6", "same_strongest_shell": true, "mean_change_in_the_largest_principal_value_percent": 2}, "r²SCAN": {"overlap_of_the_atoms'_spins": 0.84, "shells_with_the_same_sign_of_a": "6 of 6", "same_strongest_shell": true, "mean_change_in_the_largest_principal_value_percent": 10}, "PBEsol": {"overlap_of_the_atoms'_spins": 0.71, "shells_with_the_same_sign_of_a": "6 of 6", "same_strongest_shell": true, "mean_change_in_the_largest_principal_value_percent": 46}}, "host_crystal": {"space_group": "P6_3/mmc", "primitive_cell_Å": ["2.5040 0.0000 0.0000", "-1.2520 2.1685 0.0000", "0.0000 0.0000 6.6610"], "supercell_matrix": [[-2, 3, -1], [-2, 3, 1], [5, 3, -1]], "nearest_image_Å": 12.8}, "run_times": ["a rough start in PBEsol or PBEsol+U, an HSE06 relaxation, and the couplings in HSE06 and then in the three other methods, in VASP (168 atoms): 4,089 s on 16 vCPUs (Intel Xeon)."]}